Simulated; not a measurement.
{"formula": "Ti3O3N2", "space_group": "Cmc2_1", "property": "elastic stiffness", "method": {"name": "r²SCAN, from the stresses under strains of about 1% with the atoms relaxed, at 0 K", "program": "dft", "known_error": "In our tests of r²SCAN on semiconductors and insulators without moments, the bulk modulus was typically 6% from the measured one (167 crystals), and the shear modulus 4%, mostly too high (57)."}, "notes": ["The constants are the independent ones, in Voigt's notation, with x along a and y in the plane of a and b.", "The first three moduli are a polycrystal's, as Hill's means of Reuss's and Voigt's bounds, and they give the sound speeds and the Debye temperature. The hydrostatic bulk modulus is a single crystal's, in the limit of zero pressure. The minimum conductivity is Cahill's estimate of what vibrations alone would carry in the same solid fully disordered, at high temperature, and isn't the crystal's.", "An elastically stable crystal can still have unstable vibrations.", "The remaining notes are on the crystal's structure and ground state.", "The gap in r²SCAN is typically 20 to 30% too narrow, by our tests."], "values": {"bulk_modulus_GPa": 199, "shear_modulus_GPa": 89.4, "young_modulus_GPa": 233, "poisson_ratio": 0.3, "elastically_stable": true, "elastic_constants_GPa": {"C11": 349, "C12": 162, "C13": 146, "C22": 341, "C23": 93.1, "C33": 314, "C44": 92.0, "C55": 112, "C66": 57.3}, "density_g_per_cm3": 3.97, "hydrostatic_bulk_modulus_GPa": 197, "bulk_modulus_bounds_GPa": [197, 201], "shear_modulus_bounds_GPa": [86.3, 92.4], "universal_anisotropy_index": 0.37, "bulk_over_shear_modulus": 2.23, "young_moduli_along_x_y_z_GPa": [236, 263, 250], "linear_compressibilities_along_x_y_z_per_TPa": [1.13, 1.81, 2.12], "longitudinal_sound_speed_km_per_s": 8.96, "transverse_sound_speed_km_per_s": 4.75, "mean_sound_speed_km_per_s": 5.3, "debye_temperature_K": 700, "minimum_lattice_thermal_conductivity_W_per_m_K": 2.0}, "structure": {"cell": {"a": 3.74, "b": 9.86, "c": 9.971}, "sites": [["Ti", "4a", 0, 0.1339, 0], ["Ti", "4a", 0, 0.1345, 0.3908], ["Ti", "4a", 0, 0.1946, 0.6954], ["O", "4a", 0, 0.0454, 0.8222], ["O", "4a", 0, 0.246, 0.1805], ["O", "4a", 0, 0.3139, 0.5188], ["N", "4a", 0, 0.0463, 0.5585], ["N", "4a", 0, 0.3029, 0.8645]], "relaxed_in": "r²SCAN", "starting_structure": "a calculated one from the Materials Project"}, "ground_state": {"method": "r²SCAN", "program": "dft", "energy_above_hull_meV_per_atom": 60, "magnetic_order": "none"}, "notes_on_the_results": {"notes": ["The remaining notes are on the crystal's structure and ground state.", "Another structure of this formula, one from the Materials Project in space group Cm, lies 49 meV per atom below the crystal."]}, "run_times": {"this_property": ["r²SCAN relaxation in a fixed cell for the elastic constants, 7 runs (16 atoms, 96 k-points): from 10 s (1 step) to 45 s (6 steps) on 16 vCPUs, summing to 2.7 min."]}}